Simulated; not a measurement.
{"formula": "FrPbSb", "space_group": "C2/m", "property": "Mössbauer parameters", "of": {"nucleus": "121Sb"}, "method": {"name": "r²SCAN+rVV10", "program": "dft", "known_error": "In our tests its isomer shifts missed 16 measured ones by 0.5 mm/s on average, and its quadrupole couplings missed 83 measured ones of various elements, three of them Sb's, by 10% in the median."}, "notes": ["The parameters are for atoms at rest. Velocities are for the γ ray of 37.13 keV. The coupling is eQVzz, for the ground level's tabulated quadrupole moment Q of −543 mb (Stone, IAEA, INDC(NDS)-0833, 2021).", "The isomer shift is against InSb, from the density at the nucleus by a straight line that is fitted to the measured shifts of 16 sites. In our tests that line put InSb itself at +0.47 mm/s, and not at zero. How well it ranks similar crystals hasn't been tested.", "Spin–orbit coupling is left out, which can move the gradients at and beside Pb and Sb. In our tests it moved some heavy elements' by next to nothing, and Bi's in Bi₂Se₃ by over half.", "The remaining notes are on the crystal's structure and ground state.", "Nearly all the compounds of Fr from which the hull is built are copies of like elements' compounds, so a missing competing phase is likelier than usual."], "values": {"sites": {"Sb": {"isomer_shift_mm_per_s": -0.45, "quadrupole_coupling_mm_per_s": 6.28, "Vzz_1e21_V_per_m2": -14.3, "asymmetry": 0.12, "Vzz_axis": "along a"}}}, "structure": {"cell": {"a": 14.419, "b": 4.591, "c": 9.062, "beta": 120.89}, "sites": [["Fr", "4i", 0.0575, 0, 0.3256], ["Pb", "4i", 0.3343, 0, 0.9385], ["Sb", "4i", 0.3133, 0, 0.2606]], "relaxed_in": "r²SCAN+rVV10", "starting_structure": "a guess, made by putting other elements into another crystal's structure, with its cell estimated from like compounds, by learned potentials and a fit to DFT's volumes"}, "ground_state": {"method": "r²SCAN+rVV10", "program": "dft", "energy_above_hull_meV_per_atom": 0, "magnetic_order": "none"}, "notes_on_the_results": {"notes": ["By Löwdin's projections, Sb's valence shell holds 1.71 s and 3.81 p electrons, of which the p orbital along the axis of Vzz holds 1.39 electrons, and the two across it 1.21 each on average. These counts move charge from anions to cations, so they compare only between sites with like neighbours, and to about 0.03 electron. In our tests an imbalance of under 0.2 electron followed the gradient poorly. In a few test crystals an s electron was worth about −19 mm/s of shift, and a p electron +1."]}, "run_times": {"this_property": ["r²SCAN+rVV10 single point with electric field gradients, 2 runs (6 atoms): 28 s (756 k-points) and 76 s (1,620 k-points) on 16 vCPUs (Intel Xeon).", "r²SCAN+rVV10 single point (6 atoms, 384 k-points): 37 s on 16 vCPUs (Intel Xeon).", "Together these used 38 vCPU-minutes."]}}